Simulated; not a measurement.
{"formula": "RbTl2UCl6", "space_group": "R3", "property": "relaxed structure and formation energy", "method": {"name": "r²SCAN+U (U = 1 eV on uranium)", "program": "dft", "known_error": "On oxides and halides of Ce and uranium in our tests, it missed measured formation enthalpies by 0.04 eV per atom on average."}, "notes": ["A learned potential took the relaxation's first steps, and DFT finished it. No distortion of lower symmetry was looked for, except any that an order of spins or orbitals brings, so the crystal may be unstable against one.", "The values with spin–orbit coupling rest on a further run, with no atom moved and the spins started along c. All the others leave it out.", "The hull is built from a list of measured and predicted phases of these elements, in the same method. Most of those were relaxed by a learned potential and then loosely by DFT, which in a few left the potential's cell as it was.", "The energies of the metals with a U, and of O₂, F₂ and Cl₂, each have a shift that is fitted to measured formation enthalpies.", "A label such as Tl1 counts that element's sites, in the structure's order.", "The formation energy is relative to bcc Rb, hcp Tl, uranium's fitted energy and Cl₂'s fitted energy.", "Our list of phases has no other structure of this formula, so none was compared.", "The moments on uranium are the spins alone, without the orbital moment, which opposes the spin and is usually as large or larger. The real moments on uranium, and their order, may be quite different, or they may vanish.", "Uranium has no stable isotope, so this crystal is radioactive.", "The formation energy isn't corrected for spin–orbit coupling.", "In our tests on UO₂, CeO₂ and CeF₃, the gap in r²SCAN+U was about 1 to 3 eV too narrow (against the measured gaps in Chen and Kaltsoyannis, J. Phys. Chem. C 126, 11426, 2022; Lukens et al., Chemical Science, 2023; and Itoh et al., Journal of Luminescence, 2009).", "With spin–orbit coupling a gap in r²SCAN+U is usually too narrow, so it needn't be nearer the real one than the gap without.", "r²SCAN+U can choose the wrong magnetic order, or give one to a crystal that really has none."], "caution": "Some of these results are doubtful; see the notes after them.", "structure": {"cell": {"a": 7.968, "c": 19.894}, "sites": [["Rb", "3a", 0, 0, 0], ["Tl", "3a", 0, 0, 0.212], ["Tl", "3a", 0, 0, 0.7219], ["U", "3a", 0, 0, 0.5104], ["Cl", "9b", 0.0047, 0.7348, 0.6006], ["Cl", "9b", 0.0614, 0.3439, 0.1068]], "relaxed_in": "r²SCAN+U (U = 1 eV on uranium)", "before_relaxation": {"source": "a calculated one from the Alexandria database", "space_group": "R3", "cell": {"a": 7.97, "c": 20.508}, "sites": [["Rb", "3a", 0, 0, 0], ["Tl", "3a", 0, 0, 0.2086], ["Tl", "3a", 0, 0, 0.7169], ["U", "3a", 0, 0, 0.5094], ["Cl", "9b", 0.0086, 0.7368, 0.596], ["Cl", "9b", 0.0619, 0.3497, 0.1067]]}}, "values": {"formation_energy_eV_per_atom": -1.825, "energy_above_hull_meV_per_atom": 42, "band_gap_eV": 2.28, "gap_is_direct": false, "least_direct_gap_eV": 2.3, "density_g_per_cm3": 4.3, "volume_Å3_per_atom": 36.46, "magnetic_order": "ferromagnetic", "kind_of_order_is_decided_in_this_method": false, "net_moment_μB_per_formula_unit": 3.0, "band_gap_with_spin_orbit_eV": 1.61, "dimensions_of_bonding": 3, "is_polar": true, "nearest_neighbours_Å": {"U–Cl": 2.77, "Tl–Cl": 3.17, "Rb–Cl": 3.21}, "neighbours": {"Rb": "6 Cl (3 at 3.21 and 3 at 3.31 Å) [RbCl₆ octahedron, angles 83 to 104°]", "Tl1": "6 Cl (3 at 3.17 and 3 at 3.28 Å)", "Tl2": "6 Cl (3 at 3.22 and 3 at 3.27 Å)", "U": "6 Cl (3 at 2.77 and 3 at 2.79 Å) [UCl₆ octahedron, angles 83 to 97°]", "Cl1": "1 U at 2.79 Å, 2 Tl at 3.17 and 3.22 Å and 1 Rb at 3.21 Å", "Cl2": "1 U at 2.77 Å, 2 Tl at 3.27 and 3.28 Å and 1 Rb at 3.31 Å"}, "lowest_mixture_of_other_formulas": [{"formula": "Rb2UCl5", "space_group": "Pnma", "share_of_atoms": 0.4, "formation_energy_eV_per_atom": -2.313, "structure_is_from": "the Materials Project"}, {"formula": "Tl2UCl5", "space_group": "Pnma", "share_of_atoms": 0.4, "formation_energy_eV_per_atom": -1.771, "structure_is_from": "Alexandria"}, {"formula": "TlCl", "space_group": "Cmcm", "share_of_atoms": 0.2, "formation_energy_eV_per_atom": -1.166, "structure_is_from": "the Materials Project"}], "energy_above_that_mixture_meV_per_atom": 42}, "notes_on_the_results": {"notes": ["Through its 6 Cl, Tl1 shares edges with 3 U, and corners with 6 Tl (Tl–Cl–Tl 116 to 130°). Through its 6 Cl, Tl2 shares a face with 1 U, and corners with 6 Tl (Tl–Cl–Tl 116 to 130°) and 3 U. Through its 6 Cl, U shares a face with 1 Tl, edges with 3 Tl, and corners with 3 Tl. That count leaves out Rb.", "The magnetic order is undecided, since the lowest states are too close to rank with confidence. The spins lie 8.0 Å or more apart and hardly couple, so they would be paramagnetic at all but the lowest temperatures.", "Occupations of the f shells' natural orbitals, out of 1 for each spin, with U = 1 eV on uranium: U, majority 1.00, 0.99 × 2, 0.04 × 3, 0.00 and minority 0.03 × 3, 0.01 × 3, 0.00. These 5f orbitals are found without spin–orbit coupling, which would mix them, so the real states are combinations of them.", "The electrons with a U may settle in several states, and this is the lowest that a search found in this cell.", "The band gap is indirect, from Γ to the zone-boundary point k = (0, 0.5, 1). Both edges of the gap belong to the majority spin. The least direct gap within one spin lies at the zone-boundary point k = (0, 0.5, 1). Here k is in the reciprocal axes of the conventional cell."]}, "run_times": {"relaxation_and_ground_state": ["The learned potential PET-OMat, first guess at the structure, which DFT may not use (10 atoms): 15 s on 4 vCPUs (Intel Xeon).", "r²SCAN+U single point, 8 runs: from 10 s (10 atoms, 16 k-points, spin-polarised, light settings) to 1.9 min (10 atoms, 3×3×3 k-mesh, spin-polarised) on 4 vCPUs (Intel Xeon), summing to 4.1 min.", "r²SCAN+U single point, 2 runs (20 atoms, 16 k-points, spin-polarised, light settings): 14 to 15 s each on 16 vCPUs (Intel Xeon).", "r²SCAN+U search for the lowest filling of the orbitals, 2 runs (10 atoms, 2×2×2 k-mesh, spin-polarised, light settings): 12 to 20 s each on 4 vCPUs (Intel Xeon).", "r²SCAN+U relaxation, 4 runs (spin-polarised): from 60 s (10 atoms, 3×3×3 k-mesh, 10 steps) to 2.7 min (20 atoms, 64 k-points, 2 steps) on 16 vCPUs (Intel Xeon), summing to 6.1 min.", "r²SCAN+U single point with band energies, 2 runs (10 atoms, 128 k-points, spin-polarised): 34 s (bands at 26 k-points) and 45 s (bands at 46 k-points) on 16 vCPUs (Intel Xeon).", "r²SCAN+U single point with band energies (10 atoms, 16 k-points, bands at 12 k-points, spin-polarised): 41 s on 4 vCPUs (Intel Xeon).", "r²SCAN+U+SOC single point with band energies, 2 runs (10 atoms, 16 k-points): 43 s (bands at 12 k-points) and 7.2 min (with a search for the band edges over many further k-points) on 16 vCPUs (Intel Xeon).", "Together these used 4.6 vCPU-hours."]}}